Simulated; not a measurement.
{"material": "amorphous Al₀.₇Si₀.₃O₁.₆₅ on monolayer WS₂", "family": "amorphous insulators on monolayer channels", "design": {"channel": "WS2", "host": "Al", "guest": "Si", "share": 0.3, "nitrogen": 0}, "what": "one periodic stack of amorphous Al₀.₇Si₀.₃O₁.₆₅ and monolayer WS₂, with two interfaces", "formula": "Al36W12H8O88S24Si15", "method": "A stack is periodic, with one perfect trigonal prismatic sheet of 12 formula units between the two faces of a film of the insulator. The film was melted and quenched alone by the learned potential PET-MAD, with every mass set to 25 u, and four hydrogens on each face, which extra anions balance (two H₂O in an oxide). Restraints kept it within 21 Å, the anions apart, and each hydrogen on an anion near its face. That potential, with D3's dispersion, laid the sheet on the film and set the stack's height. Then r²SCAN+rVV10 relaxed its atoms for up to about eight steps at Γ, and r²SCAN at one other k-point lined up the sheet and the film's middle by the potentials at their atoms. The insulator's edges are medians over 6 cells of the glass alone, which PET-MAD quenched and r²SCAN relaxed. They are from PBE0 with 1/ε∞ of exact exchange, in one snapshot of PET-MAD's zero-point and 300 K vibrations. The sheet is cut from the 2H crystal, as r²SCAN+rVV10 relaxes that. Its edges are the free sheet's in HSE06, each moved as spin–orbit coupling moves r²SCAN's. The code is our DFT code, but for the crystal, the spin–orbit shifts and the glass's ε∞, which are VASP's.", "check_against_measurements": {"summary": "This method failed its check, against 20 barriers for holes by photoemission on MoS₂ and WS₂ of one or more layers. A change of insulator was 1.31 eV off (root mean square), where 0.5 was allowed and predicting no change gives 1.28. The values were 1.0 eV off, and the worst, one each of TiO₂ and ZnO, 2.5 eV. Three changes of channel on silica were 0.95 eV off, against 0.57. Six conduction edges by internal photoemission were from 0.4 eV too low to 1.4 eV too high. These figures are from before hydrogen was tethered to the anions in the melt. The channel's gap, which the barrier for electrons subtracts, is unchecked, as are the density, the permittivity and the bonds.", "properties": {}}, "caveats": ["The barriers rest on the dipoles of the film's faces, which the potential and the assumed amount of hydrogen set, and the standard errors leave that out. The potential feels no long-range field, and nothing keeps a film unpolarised. So a stack's barriers are for the film's middle, between faces whose own can differ by 2 eV. An insulator that is grown on a sheet may meet it quite differently, and its screening of the sheet's gap isn't included.", "A stack has a gap if r²SCAN gives it over 0.3 eV at its one k-point. The others are averaged in, and the mean is unsound if they are the majority.", "By our own rule, a cell is partly crystallised if its cations' strongest Bragg peak is over half a perfect crystal's. Glassy ones have 0.15 to 0.4 of it, and some lie between.", "The hybrid's gaps of these glasses can miss those of real films by about 2 eV either way. Silica's is 9.9 eV against a measured 8.9 (Afanas'ev and Stesmans, 2000).", "The quick quench leaves defects in some films, such as molecules of water, or silicon with under four anions."], "against_photoemission": "This very pair wasn't compared. In the check's Al₂O₃ on monolayer WS₂, the barrier for holes is 0.32 eV above one group's measured value. This design may miss by another amount.", "this_stack": {"electron_barrier_ev": 1.341, "hole_barrier_ev": 4.435, "r2scan_gap_at_one_k_point_ev": 2.366}, "mean_of_all_stacks": {"electron_barrier_ev": 1.896, "hole_barrier_ev": 3.88, "percent_with_a_gap": 100.0}, "partly_crystallised": false, "strongest_bragg_peak_of_the_cations": 0.192, "closest_pair_across_without_hydrogen": {"atoms": "S–O", "angstrom": 2.84}, "hydrogens_on_no_anion": 0, "oxygens_with_two_or_more_hydrogens": 1, "silicons_with_under_four_anions": 0, "quench_ps": 13.8, "structure_from_learned_potential": {"lattice_angstrom": [[10.97, 0.0, 0.0], [-5.485, 9.5, 0.0], [0.0, 0.0, 27.954]], "sites_fractional": [["W", 0.1655, 0.6649, 0.0585], ["S", 0.8298, 0.3295, 0.0027], ["S", 0.833, 0.3328, 0.114], ["W", 0.331, 0.9983, 0.0598], ["S", 0.9988, 0.665, 0.0024], ["S", 0.9989, 0.6646, 0.1133], ["W", 0.1642, 0.164, 0.0587], ["S", 0.8299, 0.8311, 0.0031], ["S", 0.8308, 0.8294, 0.1146], ["W", 0.3307, 0.497, 0.0589], ["S", 0.9963, 0.1628, 0.0031], ["S", 0.9973, 0.1651, 0.1145], ["W", 0.4968, 0.8303, 0.0605], ["S", 0.1653, 0.4982, 0.0026], ["S", 0.1636, 0.4976, 0.1143], ["W", 0.4969, 0.3299, 0.0586], ["S", 0.1653, 0.9975, 0.0032], ["S", 0.163, 0.9974, 0.115], ["W", 0.6639, 0.6636, 0.0588], ["S", 0.3307, 0.3308, 0.0028], ["S", 0.3312, 0.331, 0.1147], ["W", 0.8299, 0.9968, 0.0595], ["S", 0.497, 0.6652, 0.0036], ["S", 0.4978, 0.6625, 0.1151], ["W", 0.664, 0.1641, 0.0596], ["S", 0.3331, 0.8333, 0.0045], ["S", 0.3294, 0.8306, 0.1158], ["W", 0.8314, 0.4977, 0.0582], ["S", 0.4976, 0.163, 0.0033], ["S", 0.4983, 0.1657, 0.1152], ["W", 0.998, 0.8311, 0.0585], ["S", 0.6637, 0.4974, 0.0027], ["S", 0.6639, 0.4962, 0.1138], ["W", 0.998, 0.3312, 0.0582], ["S", 0.6608, 0.9949, 0.0049], ["S", 0.6646, 0.9988, 0.116], ["Al", 0.7876, 0.4415, 0.2248], ["Al", 0.6045, 0.5439, 0.7671], ["O", 0.6998, 0.9709, 0.4553], ["O", 0.3645, 0.6446, 0.321], ["O", 0.1501, 0.3036, 0.4828], ["O", 0.5222, 0.6336, 0.7484], ["O", 0.0551, 0.2406, 0.5928], ["Si", 0.925, 0.6866, 0.7347], ["O", 0.398, 0.0427, 0.4779], ["O", 0.5001, 0.2796, 0.4254], ["Al", 0.0132, 0.6495, 0.2938], ["O", 0.359, 0.7112, 0.8159], ["O", 0.6343, 0.4033, 0.2607], ["O", 0.2242, 0.5352, 0.7348], ["O", 0.7311, 0.5522, 0.4354], ["O", 0.9882, 0.9677, 0.5381], ["O", 0.8701, 0.0177, 0.3751], ["O", 0.9096, 0.6849, 0.5149], ["O", 0.733, 0.3598, 0.3634], ["Si", 0.0888, 0.1385, 0.8114], ["Si", 0.4215, 0.2982, 0.5607], ["O", 0.2433, 0.6893, 0.6537], ["O", 0.759, 0.4182, 0.578], ["Al", 0.2048, 0.3873, 0.425], ["Al", 0.7499, 0.8815, 0.41], ["O", 0.2955, 0.4526, 0.6374], ["O", 0.1686, 0.0437, 0.8162], ["O", 0.9722, 0.8501, 0.7543], ["O", 0.4664, 0.2207, 0.6037], ["O", 0.5733, 0.6432, 0.2869], ["O", 0.5883, 0.751, 0.3869], ["O", 0.3446, 0.5502, 0.2183], ["Al", 0.3466, 0.0696, 0.825], ["O", 0.8456, 0.6033, 0.1978], ["Si", 0.7166, 0.2176, 0.342], ["Al", 0.0668, 0.8403, 0.8156], ["O", 0.4748, 0.2142, 0.8569], ["O", 0.9659, 0.3685, 0.7817], ["Al", 0.9673, 0.5106, 0.8161], ["O", 0.1885, 0.3004, 0.7966], ["O", 0.722, 0.8376, 0.8888], ["Al", 0.1847, 0.503, 0.6714], ["O", 0.104, 0.5964, 0.8558], ["O", 0.7698, 0.8865, 0.7091], ["O", 0.1191, 0.6371, 0.3466], ["O", 0.1029, 0.4768, 0.4402], ["O", 0.9941, 0.6839, 0.6861], ["O", 0.9136, 0.1432, 0.5139], ["O", 0.0266, 0.4613, 0.6342], ["Al", 0.9964, 0.3256, 0.4832], ["Al", 0.5951, 0.7831, 0.6911], ["O", 0.3563, 0.8867, 0.3249], ["Si", 0.2594, 0.733, 0.8522], ["O", 0.0353, 0.7167, 0.4322], ["O", 0.3692, 0.5116, 0.4024], ["O", 0.5202, 0.0486, 0.561], ["Si", 0.37, 0.1386, 0.6531], ["O", 0.0205, 0.6894, 0.5869], ["Al", 0.1083, 0.3565, 0.7545], ["Si", 0.7152, 0.1189, 0.437], ["O", 0.634, 0.1575, 0.2939], ["Al", 0.9436, 0.3206, 0.5905], ["Al", 0.6391, 0.4242, 0.3947], ["Si", 0.4495, 0.5571, 0.6115], ["O", 0.5622, 0.8999, 0.6403], ["Si", 0.9456, 0.1855, 0.3755], ["O", 0.0048, 0.6608, 0.7805], ["O", 0.7814, 0.3899, 0.8301], ["O", 0.9339, 0.7677, 0.8566], ["O", 0.9381, 0.4763, 0.2632], ["O", 0.4585, 0.8391, 0.2444], ["O", 0.3358, 0.78, 0.9041], ["O", 0.4564, 0.8072, 0.7181], ["Al", 0.0873, 0.1708, 0.5352], ["Si", 0.8658, 0.9208, 0.7548], ["O", 0.2306, 0.151, 0.6496], ["O", 0.4254, 0.6564, 0.5745], ["Al", 0.0666, 0.6425, 0.6394], ["Al", 0.4945, 0.5949, 0.3484], ["O", 0.5624, 0.6485, 0.6505], ["Al", 0.6345, 0.2436, 0.5743], ["O", 0.68, 0.2367, 0.7434], ["Al", 0.878, 0.6978, 0.4533], ["Al", 0.443, 0.6722, 0.2603], ["Si", 0.2959, 0.7345, 0.3453], ["O", 0.9687, 0.4162, 0.5333], ["O", 0.5404, 0.3603, 0.7744], ["O", 0.3514, 0.9852, 0.6573], ["O", 0.3908, 0.8185, 0.5177], ["O", 0.7599, 0.1836, 0.5954], ["O", 0.7766, 0.8631, 0.8051], ["Si", 0.3743, 0.9548, 0.5271], ["Si", 0.496, 0.7585, 0.5297], ["O", 0.5747, 0.4905, 0.3501], ["Al", 0.1132, 0.6275, 0.413], ["Al", 0.4412, 0.6821, 0.4268], ["O", 0.4016, 0.0679, 0.238], ["Al", 0.3843, 0.6682, 0.7599], ["O", 0.9881, 0.0996, 0.8568], ["O", 0.8868, 0.2265, 0.4291], ["O", 0.7352, 0.0949, 0.8217], ["Al", 0.6408, 0.0006, 0.59], ["O", 0.1506, 0.7693, 0.258], ["O", 0.6612, 0.8888, 0.5458], ["Al", 0.0426, 0.8357, 0.5473], ["O", 0.9826, 0.0846, 0.7633], ["O", 0.2409, 0.8723, 0.8356], ["Al", 0.1627, 0.2616, 0.6436], ["O", 0.3138, 0.7278, 0.4051], ["O", 0.4099, 0.0809, 0.7677], ["O", 0.2266, 0.9205, 0.548], ["O", 0.8355, 0.8425, 0.4567], ["Al", 0.7675, 0.7362, 0.8488], ["O", 0.5299, 0.2863, 0.522], ["O", 0.4841, 0.4571, 0.5783], ["Al", 0.6778, 0.5534, 0.2957], ["O", 0.7594, 0.5996, 0.7367], ["Si", 0.5182, 0.205, 0.47], ["Al", 0.9034, 0.5433, 0.5484], ["O", 0.5034, 0.6831, 0.4827], ["O", 0.7944, 0.1031, 0.912], ["O", 0.8583, 0.6503, 0.3049], ["O", 0.6445, 0.5584, 0.8325], ["Al", 0.3247, 0.9036, 0.2631], ["O", 0.2618, 0.2123, 0.5483], ["O", 0.6444, 0.0956, 0.3854], ["O", 0.4785, 0.2463, 0.6919], ["Al", 0.3949, 0.8556, 0.6672], ["Al", 0.6089, 0.3731, 0.8351], ["O", 0.6958, 0.2746, 0.2005], ["Al", 0.8032, 0.0094, 0.8535], ["O", 0.1115, 0.2685, 0.3801], ["O", 0.094, 0.309, 0.6925], ["Al", 0.5671, 0.2113, 0.2463], ["O", 0.8797, 0.243, 0.3357], ["Al", 0.7803, 0.2458, 0.7923], ["Al", 0.8281, 0.9555, 0.505], ["O", 0.6676, 0.2008, 0.4741], ["Si", 0.5283, 0.2233, 0.7436], ["H", 0.9389, 0.3989, 0.2794], ["H", 0.5464, 0.9238, 0.2517], ["H", 0.9356, 0.6824, 0.2061], ["H", 0.2747, 0.5587, 0.2004], ["H", 0.7725, 0.1748, 0.9027], ["H", 0.4081, 0.7572, 0.9106], ["H", 0.8791, 0.1466, 0.9317], ["H", 0.7372, 0.8404, 0.923]]}, "structure_after_r2scan": {"lattice_angstrom": [[10.97, 0.0, 0.0], [-5.485, 9.5, 0.0], [0.0, 0.0, 27.954]], "sites_fractional": [["W", 0.1692, 0.6731, 0.0577], ["S", 0.8341, 0.338, 0.0014], ["S", 0.8376, 0.3416, 0.1135], ["W", 0.3355, 0.0068, 0.0588], ["S", 0.0034, 0.6735, 0.001], ["S", 0.003, 0.673, 0.1129], ["W", 0.1691, 0.1725, 0.0578], ["S", 0.8344, 0.8397, 0.002], ["S", 0.8357, 0.8382, 0.1141], ["W", 0.3354, 0.5053, 0.0581], ["S", 0.0011, 0.1715, 0.002], ["S", 0.0026, 0.1737, 0.1139], ["W", 0.5012, 0.8387, 0.0599], ["S", 0.1699, 0.5067, 0.0015], ["S", 0.1682, 0.5057, 0.1138], ["W", 0.5017, 0.3387, 0.0576], ["S", 0.1703, 0.0064, 0.0017], ["S", 0.1676, 0.0059, 0.1144], ["W", 0.6683, 0.672, 0.058], ["S", 0.3353, 0.3393, 0.0016], ["S", 0.3354, 0.3386, 0.1142], ["W", 0.8344, 0.0056, 0.0586], ["S", 0.5014, 0.6739, 0.0024], ["S", 0.5022, 0.6706, 0.1148], ["W", 0.6685, 0.1731, 0.0589], ["S", 0.337, 0.8414, 0.0036], ["S", 0.3334, 0.8389, 0.1154], ["W", 0.8359, 0.5066, 0.0571], ["S", 0.502, 0.1715, 0.0021], ["S", 0.5023, 0.1738, 0.1147], ["W", 0.0027, 0.8396, 0.0574], ["S", 0.6682, 0.506, 0.0012], ["S", 0.6685, 0.5045, 0.1134], ["W", 0.0023, 0.3399, 0.0574], ["S", 0.6648, 0.0032, 0.0038], ["S", 0.6691, 0.0071, 0.1156], ["Al", 0.7836, 0.4307, 0.2256], ["Al", 0.609, 0.5476, 0.7678], ["O", 0.6976, 0.9679, 0.4558], ["O", 0.3605, 0.64, 0.3216], ["O", 0.1478, 0.3002, 0.483], ["O", 0.5254, 0.6352, 0.7478], ["O", 0.053, 0.2393, 0.5931], ["Si", 0.9285, 0.6875, 0.7351], ["O", 0.3959, 0.0404, 0.4779], ["O", 0.4984, 0.2782, 0.4259], ["Al", 0.0067, 0.6413, 0.2945], ["O", 0.3598, 0.7109, 0.8152], ["O", 0.6288, 0.397, 0.2606], ["O", 0.2269, 0.5353, 0.7342], ["O", 0.7279, 0.55, 0.4367], ["O", 0.9865, 0.9661, 0.5384], ["O", 0.8674, 0.0137, 0.3759], ["O", 0.9085, 0.684, 0.5153], ["O", 0.7336, 0.3579, 0.3663], ["Si", 0.0913, 0.1391, 0.8108], ["Si", 0.4199, 0.2963, 0.5611], ["O", 0.245, 0.6888, 0.6534], ["O", 0.757, 0.4173, 0.5777], ["Al", 0.202, 0.3836, 0.4251], ["Al", 0.7463, 0.8775, 0.4103], ["O", 0.2949, 0.4512, 0.637], ["O", 0.1714, 0.0449, 0.8159], ["O", 0.9755, 0.8511, 0.754], ["O", 0.4651, 0.2187, 0.604], ["O", 0.5669, 0.6355, 0.2865], ["O", 0.5849, 0.7476, 0.3868], ["O", 0.3293, 0.5272, 0.2225], ["Al", 0.3496, 0.0714, 0.8252], ["O", 0.8455, 0.5935, 0.1993], ["Si", 0.7124, 0.2152, 0.3435], ["Al", 0.0705, 0.8426, 0.8159], ["O", 0.4785, 0.2165, 0.8566], ["O", 0.9694, 0.3705, 0.782], ["Al", 0.971, 0.512, 0.817], ["O", 0.191, 0.301, 0.7958], ["O", 0.7257, 0.844, 0.8882], ["Al", 0.1849, 0.5022, 0.671], ["O", 0.1085, 0.5992, 0.8563], ["O", 0.7719, 0.8862, 0.7086], ["O", 0.1143, 0.6313, 0.3474], ["O", 0.1004, 0.4733, 0.4406], ["O", 0.9987, 0.6846, 0.6867], ["O", 0.9111, 0.1409, 0.5142], ["O", 0.0268, 0.4616, 0.6341], ["Al", 0.9943, 0.3233, 0.4833], ["Al", 0.596, 0.7808, 0.6917], ["O", 0.3518, 0.8815, 0.3251], ["Si", 0.2637, 0.7364, 0.8521], ["O", 0.0325, 0.713, 0.4329], ["O", 0.3667, 0.5077, 0.4027], ["O", 0.519, 0.0474, 0.5609], ["Si", 0.3705, 0.1385, 0.6537], ["O", 0.0192, 0.6889, 0.5874], ["Al", 0.1102, 0.3574, 0.7542], ["Si", 0.7128, 0.116, 0.4377], ["O", 0.6256, 0.1559, 0.2965], ["Al", 0.9424, 0.3199, 0.5907], ["Al", 0.6376, 0.4229, 0.3954], ["Si", 0.4491, 0.5557, 0.6113], ["O", 0.563, 0.9001, 0.6398], ["Si", 0.9421, 0.1816, 0.3757], ["O", 0.0078, 0.6618, 0.781], ["O", 0.7847, 0.3923, 0.8298], ["O", 0.9374, 0.7711, 0.8565], ["O", 0.9325, 0.4674, 0.2653], ["O", 0.4437, 0.8231, 0.2426], ["O", 0.347, 0.7924, 0.9023], ["O", 0.4577, 0.8068, 0.7177], ["Al", 0.0849, 0.1689, 0.5353], ["Si", 0.868, 0.9208, 0.7546], ["O", 0.2311, 0.1512, 0.6507], ["O", 0.4237, 0.6537, 0.5742], ["Al", 0.0685, 0.6431, 0.6393], ["Al", 0.4911, 0.5902, 0.3482], ["O", 0.5622, 0.6479, 0.6503], ["Al", 0.6332, 0.2427, 0.5741], ["O", 0.6834, 0.2414, 0.7432], ["Al", 0.8757, 0.6957, 0.4538], ["Al", 0.433, 0.6598, 0.2603], ["Si", 0.2909, 0.7293, 0.3453], ["O", 0.9674, 0.415, 0.5336], ["O", 0.5445, 0.364, 0.7747], ["O", 0.3517, 0.9848, 0.6581], ["O", 0.3885, 0.8164, 0.518], ["O", 0.7586, 0.1832, 0.5953], ["O", 0.7797, 0.8632, 0.8046], ["Si", 0.3729, 0.9534, 0.5272], ["Si", 0.494, 0.7564, 0.5295], ["O", 0.5727, 0.4873, 0.3505], ["Al", 0.1097, 0.6234, 0.4133], ["Al", 0.4379, 0.6784, 0.4266], ["O", 0.3961, 0.0596, 0.2384], ["Al", 0.3863, 0.6685, 0.7595], ["O", 0.9898, 0.1003, 0.8558], ["O", 0.8841, 0.2232, 0.4295], ["O", 0.736, 0.0937, 0.8193], ["Al", 0.6407, 0.0001, 0.5895], ["O", 0.1455, 0.7599, 0.2593], ["O", 0.6589, 0.8861, 0.5458], ["Al", 0.041, 0.8345, 0.5476], ["O", 0.9854, 0.0845, 0.7626], ["O", 0.2445, 0.8742, 0.8349], ["Al", 0.1618, 0.2606, 0.6435], ["O", 0.3101, 0.7238, 0.4054], ["O", 0.4127, 0.0842, 0.7678], ["O", 0.2252, 0.9192, 0.5485], ["O", 0.833, 0.8399, 0.4572], ["Al", 0.7709, 0.7401, 0.8498], ["O", 0.5267, 0.2828, 0.5223], ["O", 0.4852, 0.4558, 0.5787], ["Al", 0.6727, 0.5473, 0.2952], ["O", 0.7627, 0.6014, 0.7368], ["Si", 0.5166, 0.2028, 0.4701], ["Al", 0.9025, 0.5424, 0.5486], ["O", 0.5002, 0.68, 0.4827], ["O", 0.8049, 0.114, 0.9105], ["O", 0.8525, 0.6431, 0.306], ["O", 0.6481, 0.5616, 0.833], ["Al", 0.3196, 0.8952, 0.2631], ["O", 0.2596, 0.2121, 0.5495], ["O", 0.6401, 0.092, 0.3866], ["O", 0.4803, 0.2478, 0.692], ["Al", 0.397, 0.8556, 0.6668], ["Al", 0.6127, 0.3766, 0.8358], ["O", 0.6928, 0.2628, 0.2028], ["Al", 0.8053, 0.0145, 0.8536], ["O", 0.1079, 0.2657, 0.3802], ["O", 0.0941, 0.3091, 0.6924], ["Al", 0.5609, 0.2038, 0.2469], ["O", 0.8739, 0.2374, 0.3363], ["Al", 0.7832, 0.2481, 0.7921], ["Al", 0.826, 0.9536, 0.5049], ["O", 0.6659, 0.1985, 0.4751], ["Si", 0.5312, 0.2269, 0.7437], ["H", 0.9381, 0.3909, 0.2802], ["H", 0.5345, 0.9062, 0.2379], ["H", 0.9404, 0.6687, 0.2046], ["H", 0.2568, 0.5282, 0.2037], ["H", 0.758, 0.1685, 0.9113], ["H", 0.3918, 0.7437, 0.9155], ["H", 0.8863, 0.1563, 0.9318], ["H", 0.7314, 0.8456, 0.9227]]}, "definitions": "The barrier for holes is the channel's valence edge less the insulator's, and that for electrons is the insulator's conduction edge less the channel's. By our own rule, the glass's valence edge passes over one filled level for every 20 anions, which in oxides usually puts it 0.2 to 0.7 eV under the highest, and with nitrogen can put it further. Its conduction edge passes over up to as many empty levels that are spread over fewer than ten atoms.", "run_times": ["r²SCAN and HSE06 on the channel in our DFT code, 2 runs (3 to 12 atoms): 22 to 28 s each on 16 vCPUs (AMD EPYC, Intel Xeon).", "melt, quench and vibrations of the glass with PET-MAD, 6 runs (122 atoms): 1,939 to 2,261 s each on 4 vCPUs (AMD EPYC, Intel Xeon).", "r²SCAN relaxation of the glass in our DFT code, 6 runs (122 atoms): 97 to 336 s each on 16 vCPUs (AMD EPYC, Intel Xeon).", "levels of the glass in our DFT code, once with HSE06 and twice with dielectric-dependent PBE0, 6 runs (122 atoms): 254 to 381 s each on 16 vCPUs (Intel Xeon).", "melt and quench of the film with PET-MAD, 16 runs (147 atoms): 2,359 to 2,968 s each on 4 vCPUs (AMD EPYC).", "relaxation of the sheet on the film with PET-MAD and D3, 16 runs (183 atoms): 228 to 1,044 s each on 4 vCPUs (AMD EPYC, Intel Xeon).", "r²SCAN+rVV10 relaxation of the stack in our DFT code, 16 runs (183 atoms): 60 to 140 s each on 16 vCPUs (AMD EPYC, Intel Xeon)."]}